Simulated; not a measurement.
{"material": "HfO2 with Nd on 6.25% of the cation sites and compensating vacancies on 1.56% of the O sites, as a (111) film at +2% biaxial strain", "series": ["HfO2 with 2 X on cation sites and 1 anion vacancy, in a cell of 32 formula units, as a (111) film at +2% strain: the element X changes", "Fluorite oxides with 2 Nd on cation sites and 1 anion vacancy, in a cell of 32 formula units, as a (111) film at +2% strain: the host changes", "HfO2 with 2 Nd on cation sites and 1 anion vacancy, in a cell of 32 formula units, as a (111) film: the strain changes"], "method": "Plane-wave PAW DFT in our DFT code, with static nuclei, in a neutral periodic cell of 32 formula units, Hf30Nd2O63. Structures were searched with the learned potential PET-MAD, which also proposed the steps, and relaxed on r²SCAN+rVV10's forces at the k-point (¼, ¼, ¼). Values in r²SCAN, PBEsol and LDA are each relaxed again in that functional, on its own lattice, and HSE06's are single points on the r²SCAN+rVV10 structures. Energies, gaps and charges are taken on four k-points that include Γ, after a search for lower electronic states, which also tries spin in the main method, and in the others if the gap is narrow. A gap is between the last filled and the first empty level there, a defect's included. The smooth cutoff is centred at 570 eV, or 510 eV in HSE06. The film is a bulk cell with no surfaces, whose plane is held at this strain from the same composition's stress-free polar phase (positive is tensile). It can stretch and shear out of that plane. The polar phase's long axis is a, its polar and spacer layers alternate along b, and its polar axis is c. Space groups are those of the pure oxides. The starting state was tested for a plateau by relaxing its atoms further, towards 0.001 eV/Å, and then its cell if they moved, and any fall of over 0.5 meV per formula unit was kept. The reversed states and any minimum on a route weren't tested so. The cations are in one fixed quasi-random arrangement. The 4f shell of Nd is held in the core. Coordinations are Hoppe's effective ones, with their weighted bond lengths. The dopants' and vacancies' sites aren't searched again in the reversed state, so it can differ in energy. Uniform reversal is a climbing elastic band on which the rows of anions along c are held in step, as is the ions' net shift along a and b. The atoms are otherwise free. A barrier is its top over the starting state. That top wasn't tested for a second unstable direction, so a lower way may lie beside it. The polarisation is half the charge that a reversal moves along c, by Berry phases. Those phases, and the images' and the reversed state's energies, are at (¼, ¼, ¼). The steepest slope is the field along c at which the band's own path would run downhill throughout. Nothing is relaxed in a field, so it only estimates the intrinsic coercive field. Real films switch by nuclei and moving walls, at lower fields. The free path holds no atoms, and its barrier depends on the cell's size. It was searched with PET-MAD, on which its way between the saddles rests. The other methods have only the saddle that is highest in the main one.", "known_errors": ["The checks against measurements give mean differences, for r²SCAN+rVV10 unless another method is named. Our marks were set beforehand. A value's is in brackets, and changes between compositions or stresses have to be within 50% of their size, with 80% going the right way.", "The polarisation by the tetragonal route, against spontaneous ones inferred from Y-doped HfO2 films: 12% off on 3 values (mark 20%). This met our marks.", "That polarisation, against √3 times the remanent one of (111) HfO2 films with Ce, Y or Zr: 2.1 times as large on 5 values (mark 20%); the changes are 46% off; 2 of 2 go the right way. This missed our marks. A remanent value counts only the part of a film that is polar and switches.", "The steepest slope of a uniform reversal's energy against its polarisation, on the route where it's least, against the coercive fields along c of (111) HfO2 films with Ce, Y or Zr: 7.7 times as large on 5 values (mark 50%). This missed our marks. Films switch by nuclei and moving walls.", "Barriers have no measured values. Other dopants weren't checked, nor the effects of vacancies or strain.", "VASP's r²SCAN+rVV10 differs by 4% on 22 barriers (of 74 meV per formula unit on average).", "In undoped crystals, on 24 barriers (of 106 meV per formula unit on average), the differences from the RPA are 5% for r²SCAN+rVV10, 7% for r²SCAN, 5% for PBEsol, 9% for LDA and 12% for HSE06.", "The free path is searched twice, the second time harder, and the lower sound one is kept. ", "Our DFT code warns that the Berry phases' mesh is coarse, but 2×2×4 k-points changed 15 polarisations by 0.3% at most.", "Another quasi-random arrangement of the dopants changed 48 uniform barriers by 11% on average, and 37 meV per formula unit at most."], "starting_state": {"r²SCAN+rVV10": {"a_b_c_A": [5.301, 5.085, 5.115], "angles_deg": [91.4, 91.5, 91.3], "volume_per_cation_site_A3": 34.44, "by_element": {"Nd": {"coordination": 6.5, "bond_A": 2.363, "bader_charge_e": 2.21}, "Hf": {"coordination": 6.5, "bond_A": 2.137, "bader_charge_e": 2.73}, "O": {"coordination": 3.3, "bond_A": 2.144, "bader_charge_e": -1.37}}, "mean_anion_shifts_from_fluorite_A": {"tetragonal_along_a": 0.357, "polar_along_c": 0.254, "antipolar_along_c": 0.26}, "mean_stress_in_the_plane_GPa": 6.4}, "gap_eV": {"r²SCAN+rVV10": 3.94, "HSE06": 5.02}}, "uniform_reversal": {"by the tetragonal structure": {"motion": "The threefold oxygens go back through their fluorite sites, and the same layers end polar.", "polarisation_uC_per_cm2": {"r²SCAN+rVV10": 43.4, "r²SCAN": 40.6, "PBEsol": 43.6, "LDA": 46.5}, "steepest_slope_as_a_field_there_and_back_MV_per_cm": {"r²SCAN+rVV10": [10.4, 9.0], "r²SCAN": [15.8, 7.8], "PBEsol": [11.4, 8.3], "LDA": [10.1, 9.4]}, "r²SCAN+rVV10": {"tetragonal_minimum": "none, so the band may pass by other structures", "polarisation_normal_to_the_film_uC_per_cm2": 24.7, "anions'_mean_travel_against_the_cations_A": 0.492, "effective_charge_of_an_anion_over_that_travel_e": -1.93, "images": {"charge_switched_uC_per_cm2": [0.0, 6.5, 13.4, 21.4, 30.8, 41.7, 47.0, 51.9, 58.3, 67.3, 74.7, 81.1, 86.9], "largest_force_left_eV_per_A": 0.07}}, "top": {"r²SCAN+rVV10": {"a_b_c_A": [5.268, 5.109, 5.089], "angles_deg": [91.4, 92.1, 91.4], "volume_per_cation_site_A3": 34.2, "by_element": {"Nd": {"coordination": 7.0, "bond_A": 2.347, "bader_charge_e": 2.21}, "Hf": {"coordination": 6.2, "bond_A": 2.126, "bader_charge_e": 2.73}, "O": {"coordination": 3.1, "bond_A": 2.134, "bader_charge_e": -1.37}}, "mean_anion_shifts_from_fluorite_A": {"tetragonal_along_a": 0.302, "polar_along_c": -0.072, "antipolar_along_c": -0.078}, "mean_stress_in_the_plane_GPa": 3.0}, "gap_eV": {"r²SCAN+rVV10": 3.88, "HSE06": 4.98}}}, "with the layers changing roles": {"motion": "The spacer layers turn polar as the polar ones turn into spacers. Halfway is the Pbcn structure, or the tetragonal one where the antipolar shift vanishes.", "HSE06_along_the_band": {"about": "The r²SCAN+rVV10 top is image 7, where the start is 0. HSE06 was run on each inner image whose r²SCAN+rVV10 energy over the start is positive and exceeds 80% of HSE06's at that top, and its highest counts as its top. Its own path wasn't relaxed."}, "another_way": "In r²SCAN+rVV10 this band keeps an antipolar shift halfway, as the Pbcn structure does. A second band to the same state, begun by the tetragonal structure, has a barrier of 40.7 meV per formula unit. So this route's other values aren't for the lowest way to that state. It's also under the other routes' barriers to reversal.", "polarisation_uC_per_cm2": {"r²SCAN+rVV10": 40.6, "r²SCAN": 38.2, "PBEsol": 40.2, "LDA": 42.2}, "steepest_slope_as_a_field_there_and_back_MV_per_cm": {"r²SCAN+rVV10": [11.8, 12.0], "r²SCAN": [9.8, 9.4], "PBEsol": [11.8, 11.9]}, "no_field": "In LDA the band takes another way, or is too irregular for one.", "antipolar_shift_near_halfway_A": {"r²SCAN+rVV10": 0.28, "r²SCAN": 0.32, "PBEsol": 0.27, "LDA": 0.1}, "r²SCAN+rVV10": {"polarisation_normal_to_the_film_uC_per_cm2": 23.1, "anions'_mean_travel_against_the_cations_A": 0.458, "effective_charge_of_an_anion_over_that_travel_e": -1.94, "images": {"charge_switched_uC_per_cm2": [0.0, 5.8, 11.9, 18.3, 24.7, 30.9, 38.0, 46.8, 50.1, 56.5, 62.6, 68.6, 74.1, 78.8, 81.2], "largest_force_left_eV_per_A": 0.08}}, "top": {"r²SCAN+rVV10": {"a_b_c_A": [5.451, 5.06, 5.168], "angles_deg": [91.1, 89.2, 89.9], "volume_per_cation_site_A3": 35.63, "by_element": {"Nd": {"coordination": 6.3, "bond_A": 2.356, "bader_charge_e": 2.21}, "Hf": {"coordination": 5.8, "bond_A": 2.091, "bader_charge_e": 2.73}, "O": {"coordination": 2.9, "bond_A": 2.099, "bader_charge_e": -1.37}}, "mean_anion_shifts_from_fluorite_A": {"tetragonal_along_a": 0.438, "polar_along_c": -0.012, "antipolar_along_c": 0.28}, "mean_stress_in_the_plane_GPa": 2.2}, "gap_eV": {"r²SCAN+rVV10": 4.03, "HSE06": 5.12}}}, "across the cation planes": {"motion": "The threefold oxygens go on through a plane of cations, by the Pbcm structure. That moves charge the opposite way to the other two routes.", "polarisation_uC_per_cm2": {"r²SCAN+rVV10": 70.0, "r²SCAN": 72.0, "PBEsol": 70.2, "LDA": 69.3}, "steepest_slope_as_a_field_there_and_back_MV_per_cm": {"r²SCAN+rVV10": [19.5, 18.2], "r²SCAN": [19.5, 18.6], "PBEsol": [19.4, 18.5], "LDA": [20.6, 19.2]}, "r²SCAN+rVV10": {"polarisation_normal_to_the_film_uC_per_cm2": 39.8, "anions'_mean_travel_against_the_cations_A": 0.749, "effective_charge_of_an_anion_over_that_travel_e": -2.04, "images": {"charge_switched_uC_per_cm2": [0.0, 8.3, 19.3, 32.6, 48.9, 67.0, 87.4, 105.3, 120.2, 131.8, 139.9], "largest_force_left_eV_per_A": 0.04}}, "top": {"r²SCAN+rVV10": {"a_b_c_A": [5.338, 5.026, 5.061], "angles_deg": [92.7, 91.6, 91.5], "volume_per_cation_site_A3": 33.89, "by_element": {"Nd": {"coordination": 6.6, "bond_A": 2.391, "bader_charge_e": 2.2}, "Hf": {"coordination": 6.1, "bond_A": 2.125, "bader_charge_e": 2.71}, "O": {"coordination": 3.1, "bond_A": 2.122, "bader_charge_e": -1.36}}, "mean_anion_shifts_from_fluorite_A": {"tetragonal_along_a": 0.346, "polar_along_c": 0.606, "antipolar_along_c": 0.603}, "mean_stress_in_the_plane_GPa": 7.2}, "gap_eV": {"r²SCAN+rVV10": 3.98, "HSE06": 5.02}}}}, "easiest_uniform_route": {"r²SCAN+rVV10": "with the layers changing roles", "r²SCAN": "with the layers changing roles", "note": "r²SCAN+rVV10 counts the second band with the layers changing roles. The other methods have only the first bands."}, "r²SCAN+rVV10_structure_at_the_top_by_the_tetragonal_structure": {"cell_A": [[10.535, -0.069, -0.192], [-0.192, 10.214, -0.192], [-0.192, -0.069, 10.176]], "fractional_positions": {"Nd": "0.9885 0.0023 0.0231; 0.2524 0.5003 0.2733", "Hf": "0.9943 0.0033 0.5265; 0.0136 0.2445 0.2782; 0.9992 0.2607 0.7719; 0.9901 0.5093 0.0267; 0.9985 0.4993 0.5236; 0.0136 0.7488 0.2756; 0.0054 0.7488 0.7699; 0.2518 0.9945 0.2741; 0.2526 0.9922 0.7653; 0.2303 0.2353 0.0093; 0.2452 0.2354 0.5269; 0.2526 0.4967 0.7706; 0.2403 0.7502 0.0201; 0.2469 0.7381 0.5271; 0.4861 0.0146 0.0256; 0.4944 0.0089 0.5255; 0.5183 0.2466 0.2779; 0.5023 0.2621 0.7716; 0.5074 0.5186 0.0120; 0.4971 0.5097 0.5241; 0.5142 0.7499 0.2733; 0.5004 0.7643 0.7688; 0.7548 0.0017 0.2706; 0.7531 0.9925 0.7593; 0.7377 0.2456 0.0202; 0.7475 0.2397 0.5230; 0.7561 0.5026 0.2674; 0.7558 0.4972 0.7657; 0.7405 0.7542 0.0121; 0.7480 0.7369 0.5175", "O": "0.1505 0.1279 0.1558; 0.1044 0.1072 0.3969; 0.1476 0.1147 0.6459; 0.0989 0.1378 0.8914; 0.0949 0.3660 0.1348; 0.1560 0.3520 0.4000; 0.0969 0.3693 0.6424; 0.1556 0.3775 0.8907; 0.1410 0.6267 0.1359; 0.1048 0.6181 0.4029; 0.1495 0.6176 0.6498; 0.0918 0.6249 0.8949; 0.1044 0.8649 0.1479; 0.1752 0.8562 0.3863; 0.0958 0.8635 0.6319; 0.1522 0.8693 0.8819; 0.3924 0.1659 0.1371; 0.3561 0.1320 0.3997; 0.3969 0.1275 0.6516; 0.3384 0.1206 0.8968; 0.4240 0.3875 0.3711; 0.3484 0.3800 0.6330; 0.3996 0.3812 0.8955; 0.4013 0.6264 0.1383; 0.3698 0.6472 0.4053; 0.3986 0.6261 0.6496; 0.3448 0.6317 0.8937; 0.3384 0.9017 0.1231; 0.4233 0.8971 0.3700; 0.3507 0.8790 0.6338; 0.4026 0.8859 0.8818; 0.6405 0.1211 0.1475; 0.6081 0.1107 0.3982; 0.6459 0.1224 0.6476; 0.5827 0.1404 0.9028; 0.5740 0.3751 0.1337; 0.6760 0.3526 0.3740; 0.5967 0.3681 0.6293; 0.6513 0.3817 0.8845; 0.6521 0.6261 0.1426; 0.6087 0.6100 0.3932; 0.6497 0.6197 0.6445; 0.5961 0.6378 0.8915; 0.5821 0.8690 0.1283; 0.6721 0.8522 0.3736; 0.5964 0.8694 0.6292; 0.6486 0.8816 0.8823; 0.8811 0.1488 0.1540; 0.8566 0.1267 0.4029; 0.8979 0.1286 0.6481; 0.8321 0.1310 0.8896; 0.8317 0.3977 0.1212; 0.9163 0.3867 0.3764; 0.8497 0.3786 0.6352; 0.9037 0.3826 0.8841; 0.8991 0.6363 0.1477; 0.8574 0.6290 0.3960; 0.8979 0.6263 0.6432; 0.8429 0.6213 0.8996; 0.8310 0.8851 0.1334; 0.9212 0.8887 0.3734; 0.8444 0.8853 0.6183; 0.8875 0.8655 0.8673"}}, "notes_on_the_results": {"doubts": ["In LDA the band with the layers changing roles settled on another way than in r²SCAN+rVV10, so its top (39.8 meV per formula unit) isn't counted as this route's barrier."]}, "run_times": ["tighter r²SCAN+rVV10 relaxations of the phases in our DFT code, 7 runs (95 atoms): 73 to 137 s each on 8 vCPUs (AMD EPYC 9755, Intel Xeon).", "one route's r²SCAN+rVV10 relaxations and elastic bands in our DFT code, with starts and steps from PET-MAD, 4 runs (95 atoms): 1,053 to 2,135 s each on 8 vCPUs (AMD EPYC 9755).", "a search for paths with PET-MAD, and its r²SCAN+rVV10 saddles in our DFT code, 4 runs (95 atoms): 1,198 to 2,299 s each on 16 vCPUs (AMD EPYC, AMD EPYC 9755).", "r²SCAN+rVV10 single points in our DFT code, with a search for lower electronic states and Bader charges (95 atoms): 2,710 s on 8 vCPUs (AMD EPYC 9755).", "the phases, bands and saddle relaxed again in r²SCAN, in our DFT code, with steps from PET-MAD (95 atoms): 3,149 s on 8 vCPUs (AMD EPYC 9755).", "tighter r²SCAN relaxations of the phases in our DFT code (95 atoms): 407 s on 8 vCPUs (AMD EPYC 9755).", "r²SCAN single points in our DFT code, with a search for lower electronic states (95 atoms): 2,163 s on 8 vCPUs (AMD EPYC 9755).", "the phases, bands and saddle relaxed again in PBEsol, in our DFT code, with steps from PET-MAD (95 atoms): 2,916 s on 8 vCPUs (AMD EPYC 9755).", "tighter PBEsol relaxations of the phases in our DFT code (95 atoms): 366 s on 8 vCPUs (AMD EPYC 9755).", "PBEsol single points in our DFT code, with a search for lower electronic states (95 atoms): 959 s on 8 vCPUs (AMD EPYC 9755).", "the phases, bands and saddle relaxed again in LDA, in our DFT code, with steps from PET-MAD (95 atoms): 3,000 s on 8 vCPUs (AMD EPYC 9755).", "tighter LDA relaxations of the phases in our DFT code (95 atoms): 229 s on 8 vCPUs (AMD EPYC 9755).", "LDA single points in our DFT code, with a search for lower electronic states (95 atoms): 651 s on 8 vCPUs (AMD EPYC 9755).", "HSE06 single points in our DFT code, with a search for lower electronic states, 2 runs (95 atoms): 88 to 97 s each on one H100.", "r²SCAN+rVV10 single points in our DFT code, with a search for lower electronic states and Berry phases (95 atoms): 5,348 s on 8 vCPUs (AMD EPYC 9755).", "r²SCAN single points in our DFT code, with a search for lower electronic states and Berry phases (95 atoms): 3,495 s on 8 vCPUs (AMD EPYC 9755).", "PBEsol single points in our DFT code, with a search for lower electronic states and Berry phases (95 atoms): 3,017 s on 8 vCPUs (AMD EPYC 9755).", "LDA single points in our DFT code, with a search for lower electronic states and Berry phases (95 atoms): 1,896 s on 8 vCPUs (AMD EPYC 9755).", "r²SCAN+rVV10 single points in our DFT code, with a search for lower electronic states (95 atoms): 310 s on 8 vCPUs (AMD EPYC 9755)."]}